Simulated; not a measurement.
{"formula": "Sr7Hf(BO3)6", "space_group": "R-3", "property": "core-level binding energy in X-ray photoemission", "of": {"line": "B 1s"}, "method": {"name": "HSE06 without the valence electrons' spin–orbit coupling, with a core electron taken out of one atom in a supercell of 64 atoms, and the valence electrons relaxed (ΔSCF)", "program": "dft", "known_error": "In our tests without moments, this calculation in HSE06 missed 25 measured lines of B to Ti by 0.45 eV on average, mostly on the low side."}, "notes": ["The hole leaves the supercell charged. The DFT code adds 0.73 eV for its periodic images, with the electrons' permittivity of 3.0 that it gives in r²SCAN.", "Counted from the valence band's top, an energy tells as much of that top as of the atom's charge, and a spectrum that is counted from the Fermi level would lie higher.", "The energies are the calculation's own, with no measured line to set their scale. In the supercell, the DFT code's search for a lower state of the electrons was off. Satellites, vibrations and surfaces are left out.", "The remaining notes are on the crystal's structure and ground state.", "The gap in r²SCAN is typically 20 to 30% too narrow, by our tests."], "values": {"binding_energy_from_the_valence_band_top_eV": 187.94, "counted_from": "the valence band's top"}, "structure": {"cell": {"a": 12.497, "c": 9.413}, "sites": [["Sr", "3a", 0, 0, 0], ["Sr", "18f", 0.0406, 0.4628, 0.316], ["Hf", "3b", 0, 0, 0.5], ["B", "18f", 0.0553, 0.1988, 0.2429], ["O", "18f", 0.0067, 0.7428, 0.7992], ["O", "18f", 0.0399, 0.1561, 0.3844], ["O", "18f", 0.0475, 0.8669, 0.1581]], "relaxed_in": "r²SCAN", "starting_structure": "a calculated one from the Materials Cloud three-dimensional crystals database, as copied in the data set Massive Atomic Diversity"}, "ground_state": {"method": "r²SCAN", "program": "dft", "energy_above_hull_meV_per_atom": 0, "magnetic_order": "none"}, "notes_on_the_results": {"notes": ["The same calculation in plain r²SCAN gives 189.15 eV. Part of that difference is the core's own, and alike in all of the element's crystals."]}, "run_times": {"this_property": ["HSE06 single point (32 atoms, 18 k-points): 26 s on 16 vCPUs (AMD EPYC).", "r²SCAN DFPT permittivity and Born charges with their ground state (32 atoms, 3×3×3 k-mesh, further k-points of its own for the field's response): 23 s on 16 vCPUs (AMD EPYC).", "pydefect, image-charge correction: 2 s on 4 vCPUs (AMD EPYC).", "HSE06 ΔSCF core-level binding energy from a ground state and a spin-polarised core-hole run (64 atoms, 9 k-points): 17 min on 32 vCPUs (AMD EPYC).", "r²SCAN single point (32 atoms, 18 k-points): 14 s on 4 vCPUs (AMD EPYC).", "r²SCAN ΔSCF core-level binding energy from a ground state and a spin-polarised core-hole run (64 atoms, 9 k-points): 2.1 min on 16 vCPUs (AMD EPYC).", "Together these used 9.9 vCPU-hours."]}}